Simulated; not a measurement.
{"property": "capture of carriers at a defect's level", "host": "monoclinic HfO₂", "formula": "HfO2", "space_group": "P2_1/c", "defect": "Al on a site of Hf next to Al on a site of Hf", "symbol": "Al_Hf–Al_Hf", "level": "(-1/-2)", "method": "Every value is calculated by DFT, and not measured, in our plane-wave PAW DFT code. Each is under its method's name: the screened hybrid HSE06; DD-r²SCAN, which is r²SCAN with a share of 1/ε∞ = 0.22 of unscreened exact exchange; the middle-range hybrid HISS; or plain r²SCAN, whose gap is too narrow. The cell has 144 sites, on r²SCAN's lattice, with one mean-value k-point and smooth cutoffs centred on 510 eV (HSE06 and HISS) and 540 eV (DD-r²SCAN and r²SCAN). Each charge's start came from a search of many sites, shapes and spins in r²SCAN and HSE06, on an earlier build. HSE06 relaxed those starts. To find two states that a downhill path joins, one charge's structure is then given the other charge and relaxed. Each method relaxed both states at those spins, and followed each along the line through the minima, with closed shells kept unpolarised. Lower electronic states were searched for at both minima's structures, and not at the other points. The points take a looser SCF tolerance than the default, which moved a test's energy by under 0.2 meV. Where the carrier leaves its orbital on the defect, the difference of the two curves is extended as a straight line. Levels have Kumagai and Oba's correction (Phys. Rev. B 89, 195205), and count from that method's own band edges. The ions beyond the cell are added, as a second vibration that a point charge displaces, to the relaxation energies, Huang–Rhys factors, light, barriers and cross-sections. Cross-sections follow Alkauskas, Yan and Van de Walle (Phys. Rev. B 90, 075202), on each method's anharmonic curves. All take HSE06's electron–phonon coupling with the bands within 26 meV of the edge, uncorrected for the cell's charge, and a point charge's Sommerfeld factor at HSE06's harmonic mean mass. That analysis is by our own code. There is no spin–orbit coupling, dispersion term, vibrational entropy or narrowing of the gap by vibrations.", "lab_check": {"result": "This kind missed most of the marks that were set before it was compared with measurements. Only its levels passed. The figures are HSE06's, mostly for Si, Ge and GaN, and no gate oxide or silicon nitride was checked.", "levels": "Passed in HSE06 and DD-r²SCAN, and missed in the other two. 55 of 57 were found, and missed by 0.13 eV on average (10% of the gap), and by up to 0.67. DD-r²SCAN's missed by 0.13, HISS's by 0.18 and r²SCAN's by 0.28. Differences within a host missed by 0.14 eV, which is 90% of their mean size, though those over 0.2 eV had the right sign in 93% of pairs. The only three in oxides (Ga₂O₃ and ZnO) were all about 0.4 eV too shallow (34 to 71% of their depth). HSE06's gaps of GaN and AlN are 8% too narrow, and the other hybrids' 5 to 16% too wide. Oxides' gaps may be further off.", "relaxation_energies": "Missed. 20 were too large by 0.17 eV on average (53% of the measured mean), as an offset and not a factor, and the other hybrids' were larger still. In GaN about 0.07 eV of that comes from how the measured ones are defined. Changes within a host were good to 28%, and those over 0.1 eV had the right sign in 96% of pairs. Ten phonon energies were 37% too low, largely as they leave out the ions beyond the cell.", "light": "Missed. All 16 energies were too low, by 0.45 eV on average (17%; DD-r²SCAN's missed by 12% and HISS's by 11%) and by up to 1.3 in ZnO, though changes over 0.2 eV within a host all had the right sign. Ten widths in GaN were within 11% on average, but their order was unreliable.", "cross_sections": "Missed badly. 30 of 44 got a value. The 16 that release under three times their relaxation energy were off by a median factor of 10, and by up to 10⁵. The other 14 were off by a median factor of about 6,000, and by up to 10¹⁰ or more, nearly all too low, as were all 7 at attractive centres.", "barriers": "Missed. The cross-sections' own had a value for only 11, which missed by 0.02 eV on average, or as much as their size. Of the 16 classical barriers on the curves, 8 were under 0.1 eV, and the rest were 0.12 to 2.3 eV. So a high barrier or a small cross-section here doesn't show that the real capture is slow."}, "known_error": "A random sample, of 69 levels of 25 defects, was repeated in HSE06 in a cell about twice as large, at one k-point. In gaps over 2 eV the levels moved by 0.3% of the gap on average, the relaxation energies by 1.5% of their mean and the barriers by 5% of theirs. In narrower gaps those were 1.3%, 7% and 27%, the last mostly in a few cases. Cross-sections typically moved under twofold, but at worst by over 10⁵ (in Ge). By the later, fuller set of those repeats, about one in nine distances between the minima, and one in seven Huang–Rhys factors, moved by 10% or more. Searching 26 crossings in all coordinates changed their barriers by about 20% of their mean, and lowered 5 by over 0.1 eV. In a small cell, VASP's HSE06 repeated 172 sums of the two relaxation energies to 0.3% of their mean in the wider gaps, and to 0.5% in the narrower. In one more it ended in another electronic state, and was 55% higher. A barrier that rests on an extended curve is rough. Searching 61 defects again, with three times the random moves, found a lower state at 7 of their 183 stable charges (4%).", "definitions": "Q is the mass-weighted distance along the straight line from the higher charge's minimum (x = 0) to the lower's (x = 1). A charge's relaxation energy is its energy at the other's structure above its own minimum. Its phonon energy is from the cell's curvature along Q about that minimum, and its Huang–Rhys factor counts the phonons in its relaxation. A barrier on the curves is the least classical energy at which the two states meet, with the carrier at its band's edge. Tunnelling or a crossing off the line can make a real activation energy far lower, and a repulsive centre's field adds to it. Marcus's is (released − λ)²/4λ, for the mean relaxation energy λ, where the two are within twofold. A capture is inverted if it releases more than the final charge's relaxation energy. Light's energies are vertical ones, between the level and that band's edge. They're given where they lie in the gap and both charges keep the carrier on the defect, and don't show that it glows. A width is at half height, for a Gaussian. It takes one vibration along the line for all those in the cell, and so is narrower than they would give wherever soft and stiff ones both take part. A cross-section is for direct capture by many phonons alone, into one final structure, and is the coefficient over √(3kT/m), with the density-of-states mass. It leaves out capture through excited or hydrogen-like states, other vibrations, Auger capture and light, so a real one can be far larger. The carrier is taken to be in its band, though many oxides trap holes by themselves. A host's atom between the sites, with an empty site beside it, has sometimes just swung aside by about 1 Å, with its bonds whole. A small v is a vacancy.", "notes_with_values_in_HSE06_unless_they_name_another_method": ["In this host HSE06 traps a hole with no defect, about 0.11 eV from its band's edge. So a defect binds one only by as much as its level is deeper than that.", "Some of these results are doubtful; see the notes after them."], "band_gap_eV": {"HSE06": 5.72, "DD-r²SCAN": 6.58, "HISS": 6.58, "r²SCAN": 4.59}, "level_above_valence_band_eV": {"HSE06": 1.27, "DD-r²SCAN": 1.77, "HISS": 1.83, "r²SCAN": 0.61}, "distance_between_the_minima_u½Å": {"HSE06": 4.34, "DD-r²SCAN": 4.51, "HISS": 4.5, "r²SCAN": 3.62}, "longest_move_of_an_atom_Å": {"HSE06": 0.6, "DD-r²SCAN": 0.65, "HISS": 0.64, "r²SCAN": 0.47}, "part_of_each_relaxation_energy_from_ions_beyond_the_cell_eV": 0.28, "states": [{"charge": -1, "net_spin_μB": 1, "structure_in_HSE06": "One Al lies on a 7-fold site of Hf, with 5 O at 1.84 to 2.27 Å. One Al lies 0.35 Å from a 7-fold site of Hf, with 6 O at 1.86 to 2.03 Å. Those two atoms are 3.98 Å apart.", "relaxation_is_a_rough_one_from_an_extended_curve_in": "HSE06 and r²SCAN", "relaxation_energy_eV": {"HSE06": 1.19, "DD-r²SCAN": 1.29, "HISS": 1.51, "r²SCAN": 0.99}, "phonon_energy_meV": {"HSE06": 36, "DD-r²SCAN": 40, "HISS": 42, "r²SCAN": 29}, "Huang_Rhys_factor": {"HSE06": 28.0, "DD-r²SCAN": 28.0, "HISS": 33.0, "r²SCAN": 28.0}}, {"charge": -2, "net_spin_μB": 0, "structure_in_HSE06": "One Al lies 0.37 Å from a 7-fold site of Hf, with 5 O at 1.85 to 2.32 Å. One Al lies on a 7-fold site of Hf, with 6 O at 1.85 to 2.16 Å. Those two atoms are 3.28 Å apart.", "relaxation_energy_eV": {"HSE06": 1.94, "DD-r²SCAN": 2.05, "HISS": 2.13, "r²SCAN": 1.62}, "phonon_energy_meV": {"HSE06": 45, "DD-r²SCAN": 50, "HISS": 51, "r²SCAN": 39}, "Huang_Rhys_factor": {"HSE06": 40.0, "DD-r²SCAN": 39.0, "HISS": 39.0, "r²SCAN": 38.0}}], "electron_capture": {"reaction": "Al_Hf–Al_Hf(-1) + e⁻ → Al_Hf–Al_Hf(-2)", "centre": "repulsive", "energy_released_eV": {"HSE06": 4.45, "DD-r²SCAN": 4.81, "HISS": 4.75, "r²SCAN": 3.98}, "barrier_on_the_curves_eV": {"HSE06": "over 2.5", "DD-r²SCAN": "over 2.5", "HISS": "over 2.5"}, "Marcus's_barrier_eV": {"HSE06": 1.33, "DD-r²SCAN": 1.47, "HISS": 1.18, "r²SCAN": 1.36}, "emitted_light_eV": {"HSE06": 2.51, "DD-r²SCAN": 2.76, "HISS": 2.62, "r²SCAN": 2.36}, "its_width_at_0_K_eV": {"HSE06": 0.51, "DD-r²SCAN": 0.5, "HISS": 0.5, "r²SCAN": 0.55}, "absorbed_light_that_frees_the_carrier_eV": {"DD-r²SCAN": 6.1, "HISS": 6.26}, "direct_multiphonon_cross_section_at_300_K_cm²": {"HSE06": "under 1e-24", "DD-r²SCAN": "under 1e-24", "HISS": "under 1e-24", "r²SCAN": "under 1e-24"}, "in_HSE06": {"coupling_eV_per_u½Å": 0.014, "coupling_taken_at": "Al_Hf–Al_Hf(-1)", "Sommerfeld_factor_at_300_K": 0.009}}, "hole_capture": {"reaction": "Al_Hf–Al_Hf(-2) + h⁺ → Al_Hf–Al_Hf(-1)", "centre": "attractive", "energy_released_eV": {"HSE06": 1.27, "DD-r²SCAN": 1.77, "HISS": 1.83, "r²SCAN": 0.61}, "barrier_rests_on_an_extended_curve_in": "HSE06, DD-r²SCAN, HISS and r²SCAN", "barrier_on_the_curves_eV": {"HSE06": 0.0, "DD-r²SCAN": 0.0, "HISS": 0.0, "r²SCAN": 0.05}, "Marcus's_barrier_eV": {"HSE06": 0.01, "DD-r²SCAN": 0.0, "HISS": 0.0, "r²SCAN": 0.09}, "emitted_light_eV": {"DD-r²SCAN": 0.48, "HISS": 0.32}, "absorbed_light_that_frees_the_carrier_eV": {"HSE06": 3.21, "DD-r²SCAN": 3.82, "HISS": 3.96, "r²SCAN": 2.23}, "doubts_on_the_cross_section": "A value over 1.4e-14 cm² passes what s-wave scattering allows at 300 K, so it only shows that the capture is very fast.", "direct_multiphonon_cross_section_at_300_K_cm²": {"HSE06": 5.8e-12, "DD-r²SCAN": 5.3e-12, "HISS": 5.7e-12, "r²SCAN": 7.3e-13}, "its_range_among_the_hybrids_in_decades": 0.0, "in_HSE06": {"coupling_eV_per_u½Å": 0.048, "coupling_taken_at": "Al_Hf–Al_Hf(-1)", "Sommerfeld_factor_at_300_K": 30.0, "coefficient_at_300_K_cm³_per_s": 3.8e-05, "cross_section_cm²": {"150 K": 1.2e-11, "450 K": 3.6e-12}, "its_activation_energy_near_300_K_eV": -0.03}}, "agreement_between_methods": {"the_level_lies": {"in the gap's lower half": "HSE06, DD-r²SCAN, HISS and r²SCAN"}, "the_lower_barrier_on_the_curves_is": {"the hole's": "HSE06, DD-r²SCAN, HISS and r²SCAN"}, "the_electron's_capture_is": {"inverted": "HSE06, DD-r²SCAN, HISS and r²SCAN"}, "the_hole's_capture_is": {"inverted": "HSE06, DD-r²SCAN and HISS", "not inverted": "r²SCAN"}, "range_of_λ_among_the_hybrids_as_percent_of_its_mean": 15}, "atoms_in_HSE06": {"orbital_that_takes_the_carrier": "By Löwdin's projections at x = 0.5 and one k-point, which can make like atoms differ, it has 53% on O6 (mostly p) and 25% on O2 (mostly p), and 2% on the half of the atoms that is furthest from the defect.", "bonds_and_near_distances_that_change_most_Å_from_-1_to_-2": ["O6–Al1 2.618 → 1.847", "O5–Al1 1.879 → 2.508", "O11–Al1 2.267 → 2.827", "O12–Al1 2.597 → 2.324", "O8–Al2 1.968 → 2.161", "O2–O6 2.38 → 2.56", "Hf1–O2 2.170 → 2.054"], "columns": "atom | place at x = 0, in Å from the defect's middle | move to x = 1, in Å | moments at x = 0 and 1, in μB | Bader charges likewise", "nearest_atoms": ["Al1 | 0.23 -1.19 -1.58 | 0.09 0.16 0.57 | 0.00 0.00 | 2.58 2.58", "Al2 | -0.23 1.19 1.58 | 0.10 -0.14 -0.09 | 0.01 0.00 | 2.59 2.59", "O1 | 1.29 0.22 -2.08 | -0.07 0.03 0.07 | 0.00 0.00 | -1.48 -1.48", "O2 | -1.14 -0.41 -0.61 | -0.22 0.05 -0.05 | 0.17 0.00 | -1.40 -1.49", "O3 | 1.69 -2.16 -0.98 | 0.07 -0.03 0.01 | 0.01 0.00 | -1.47 -1.47", "O4 | 1.38 2.13 1.67 | 0.03 -0.04 -0.04 | 0.01 0.00 | -1.45 -1.46", "O5 | -0.47 -2.54 -2.68 | -0.05 -0.07 -0.08 | 0.00 0.00 | -1.51 -1.41", "O6 | 0.76 -0.27 0.81 | 0.07 -0.13 -0.16 | 0.70 0.00 | -0.98 -1.57", "O7 | 0.45 0.41 3.23 | 0.03 -0.04 -0.04 | 0.03 0.00 | -1.42 -1.44", "O8 | -1.31 2.53 2.53 | 0.00 0.00 -0.01 | 0.00 0.00 | -1.47 -1.44", "O9 | -0.94 2.22 0.03 | 0.03 0.00 -0.02 | 0.00 0.00 | -1.48 -1.48", "O10 | -1.75 -0.02 2.16 | 0.03 -0.01 -0.02 | 0.00 0.00 | -1.49 -1.49", "O11 | -1.01 -0.06 -3.10 | -0.10 0.09 -0.09 | 0.00 0.00 | -1.42 -1.37", "O12 | -0.99 -2.90 -0.05 | 0.10 0.11 -0.04 | 0.00 0.00 | -1.38 -1.42", "Hf1 | -1.94 1.29 -1.69 | -0.04 0.00 -0.03 | 0.01 0.00 | 2.78 2.77", "O13 | -3.26 -2.30 -1.00 | -0.03 -0.03 0.01 | 0.00 0.00 | -1.35 -1.35"]}, "curves_in_HSE06": {"columns": "x | Q in u½Å | the cell's energy in eV above its own minimum, of Al_Hf–Al_Hf(-1) | of Al_Hf–Al_Hf(-2). Brackets mark a point that the curve leaves out, as one charge's electrons are changing their state there or before it, and a dash one that wasn't obtained.", "points": ["-0.70 | -3.04 | 2.650 | 5.899", "-0.55 | -2.39 | 1.445 | 4.402", "-0.39 | -1.71 | 0.640 | 3.263", "-0.25 | -1.07 | 0.222 | 2.510", "0.00 | 0.00 | 0.000 | 1.655", "0.17 | 0.72 | 0.070 | 1.248", "0.33 | 1.45 | 0.236 | 0.906", "0.50 | 2.17 | 0.440 | 0.597", "0.67 | 2.89 | 0.625 | 0.318", "0.83 | 3.62 | 0.744 | 0.097", "1.00 | 4.34 | (0.819) | 0.000", "1.21 | 5.26 | (1.142) | 0.256", "1.31 | 5.70 | (1.539) | 0.641", "1.43 | 6.21 | (2.363) | 1.458", "1.54 | 6.68 | – | 2.670"]}, "host_crystal": {"primitive_cell_Å": ["5.1136 0.0000 -0.0068", "0.0000 5.1816 0.0000", "-0.8647 0.0000 5.2237"], "supercell_matrix": [[-1, 2, -1], [1, 2, 1], [2, -1, -1]], "nearest_image_Å": 12.4, "means_over_directions_in_r²SCAN": {"optical_permittivity": 4.55, "static_permittivity": 17.6, "mean_longitudinal_optical_phonon_meV": 83}, "masses_of_one_band_and_valley_in_HSE06": {"electron": {"density_of_states": 1.6, "harmonic_mean": 1.3}, "hole": {"density_of_states": 3.1, "harmonic_mean": 2.7}}}, "notes_on_the_results": {"notes_with_values_in_HSE06_unless_they_name_another_method": ["Al_Hf–Al_Hf(-1) is never the lowest charge (a negative U), by at least 0.59 eV: 0 and -2 are equal at 1.79 eV from the valence band's edge.", "This Al_Hf–Al_Hf(-2) lies 0.07 eV above the lowest that was found at that charge, and so is metastable. The level between the two charges' lowest states is at 1.20 eV from the valence band's edge.", "In HSE06, DD-r²SCAN and HISS an atom moves by over 0.6 Å, so one straight vibration describes the change only roughly.", "In DD-r²SCAN and HISS the carrier changes its orbital on the defect between the minima. The curves keep to one orbital, so barriers beyond that change are less sure.", "In HISS the bound on the electron's barrier holds only on this straight line. Two parabolas with the mean relaxation energy would cross at under half that height, so a bent path may be far lower."]}, "run_times": ["HSE06 relaxation and search for lower electronic states in our DFT code, 4 runs (144 atoms): 28 to 54 s each on one H100.", "HSE06 in our DFT code: both charges' relaxations, the points of both curves, and the searches for lower electronic states (144 atoms): 280 s on one H100.", "HSE06 relaxation of the perfect supercell, and band edges in the primitive cell, in our DFT code (144 atoms): 19 s on one H200.", "HSE06 electron–phonon couplings with the band edges in our DFT code (144 atoms): 175 s on one H100.", "DD-r²SCAN in our DFT code: both charges' relaxations, the points of both curves, and the searches for lower electronic states (144 atoms): 388 s on one H100.", "DD-r²SCAN relaxation of the perfect supercell, and band edges in the primitive cell, in our DFT code (144 atoms): 17 s on one H200.", "HISS in our DFT code: both charges' relaxations, the points of both curves, and the searches for lower electronic states (144 atoms): 458 s on one H100.", "HISS relaxation of the perfect supercell, and band edges in the primitive cell, in our DFT code (144 atoms): 49 s on one H200.", "r²SCAN in our DFT code: both charges' relaxations, the points of both curves, and the searches for lower electronic states (144 atoms): 1,498 s on 32 vCPUs (AMD EPYC 9755).", "r²SCAN relaxation of the perfect supercell, and band edges in the primitive cell, in our DFT code (144 atoms): 20 s on 32 vCPUs (AMD EPYC)."]}